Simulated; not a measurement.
{"formula": "TlReCl6", "space_group": "C2/c", "property": "relaxed structure and formation energy", "method": {"name": "r²SCAN+rVV10", "program": "our DFT code"}, "notes": ["The values with spin–orbit coupling rest on a further run, with no atom moved and the spins started along c. All the others leave it out. In our tests on six compounds, our DFT code and VASP differed by 0.01 eV per atom on average in the coupling's effect on the formation energy.", "The hull is built from a list of measured and predicted phases of these elements, in the same method. Most of those were relaxed by a learned potential and then loosely by DFT, which in a few left the potential's cell as it was.", "In our tests the cohesive energies of 22 transition metals missed by 0.4 eV per atom on average, and a compound carries its elements' errors in proportion.", "Without spin–orbit coupling, which lowers free atoms of Tl, Pb, Bi and Po, the cohesive energy is too high.", "The states at the Fermi level are averaged over about 0.1 eV.", "A label such as Cl1 counts that element's sites, in the structure's order.", "The formation energy is relative to hcp Tl, hcp Re and Cl₂ molecules.", "Our list of phases has no other structure of this formula, so none was compared.", "Without a U, r²SCAN+rVV10 can turn an insulating oxide or halide with moments into a metal.", "The magnetic orders were compared without spin–orbit coupling, which is strong on Re, and can change which is lowest.", "r²SCAN+rVV10 can give a metal moments that are too large, or that the real one lacks, and can choose the wrong order."], "caution": "Some of these results are doubtful; see the notes after them.", "structure": {"cell": {"a": 9.835, "b": 8.009, "c": 10.695, "beta": 86.64}, "sites": [["Tl", "4e", 0, 0.0158, 0.25], ["Re", "4c", 0.25, 0.25, 0], ["Cl", "8f", 0.0368, 0.3297, 0.0802], ["Cl", "8f", 0.1847, 0.2932, 0.7959], ["Cl", "8f", 0.18, 0.0262, 0.4949]], "relaxed_in": "r²SCAN+rVV10", "before_relaxation": {"source": "a calculated one from the Alexandria database", "space_group": "C2/c", "cell": {"a": 11.183, "b": 8.184, "c": 10.734, "beta": 90.24}, "sites": [["Tl", "4e", 0, 0.0179, 0.25], ["Re", "4c", 0.25, 0.25, 0], ["Cl", "8f", 0.0753, 0.339, 0.095], ["Cl", "8f", 0.1648, 0.296, 0.8045], ["Cl", "8f", 0.1753, 0.0181, 0.4991]]}}, "values": {"formation_energy_eV_per_atom": -0.997, "energy_above_hull_meV_per_atom": 8, "cohesive_energy_eV_per_atom": 3.28, "band_gap_eV": 0.0, "states_at_fermi_level_per_eV_per_atom": 0.46, "unenhanced_sommerfeld_coefficient_mJ_per_K2_per_mol_of_atoms": 1.08, "density_g_per_cm3": 4.76, "volume_Å3_per_atom": 26.28, "magnetic_order": "ferromagnetic", "kind_of_order_is_decided_in_this_method": true, "net_moment_μB_per_formula_unit": 2.0, "formation_energy_with_spin_orbit_eV_per_atom": -0.97, "band_gap_with_spin_orbit_eV": 0.0, "states_at_fermi_level_with_spin_orbit_per_eV_per_atom": 0.44, "dimensions_of_bonding": 3, "is_polar": false, "nearest_neighbours_Å": {"Re–Cl": 2.31, "Tl–Cl": 3.11}, "neighbours": {"Tl": "10 Cl at 3.11 to 3.47 Å", "Re": "6 Cl (2 at 2.31, 2 at 2.32 and 2 at 2.34 Å) [ReCl₆ octahedron]", "Cl1": "1 Re at 2.31 Å and 1 Tl at 3.11 Å (Re–Cl–Tl 94°)", "Cl2": "1 Re at 2.34 Å and 2 Tl at 3.13 and 3.47 Å", "Cl3": "1 Re at 2.32 Å and 2 Tl at 3.18 and 3.25 Å"}, "shortest_distances_of_other_pairs_Å": {"Tl–Re": 3.99}, "lowest_mixture_of_other_formulas": [{"formula": "Tl2ReCl6", "space_group": "Fm-3m", "share_of_atoms": 0.562, "formation_energy_eV_per_atom": -1.159, "structure_is_from": "Alexandria"}, {"formula": "ReCl6", "space_group": "R-3", "share_of_atoms": 0.438, "formation_energy_eV_per_atom": -0.808, "structure_is_from": "the Materials Project"}], "energy_above_that_mixture_meV_per_atom": 8}, "notes_on_the_results": {"notes": ["DFT reaches this structure both by itself and after a learned potential has taken the relaxation's first steps. No distortion of lower symmetry was looked for, except any that an order of spins or orbitals brings, so the crystal may be unstable against one.", "The crystal's relaxation moved far from the starting structure.", "Through its 10 Cl, Tl shares faces with 2 Re, edges with 2 Tl and 2 Re, and corners with 4 Tl. Through its 6 Cl, Re shares faces with 2 Tl, and edges with 2 Tl."], "on_the_method": {"known_error": "On compounds with a large volume per atom in our tests, it missed measured formation enthalpies by 0.06 eV per atom and volumes by 1.7% on average. Its competing phases and elements may have used any of our builds. Put on one zero, their energies agreed within 0.13 meV per atom in nine of ten, but about one magnetic run in fifty ended in another state."}}, "run_times": {"relaxation_and_ground_state": ["The learned potential PET-MAD, first guess at the structure, which DFT may not use (16 atoms): 18 s on 4 vCPUs (AMD EPYC).", "Our DFT code, r²SCAN+rVV10 single point, 24 runs (spin-polarised): from 6 s (16 atoms, 50 k-points, light settings) to 59 s (64 atoms, 16 k-points, light settings) on 16 vCPUs, summing to 8.8 min.", "Our DFT code, r²SCAN+rVV10 single point (16 atoms, 48 k-points, light settings): 10 s on 4 vCPUs (Intel Xeon).", "Our DFT code, r²SCAN+rVV10 relaxation, 9 runs (spin-polarised): from 14 s (16 atoms, 48 k-points, 2 steps) to 3.3 min (32 atoms, 50 k-points, 8 steps) on 16 vCPUs, summing to 10 min.", "Our DFT code, r²SCAN+rVV10 single point with band energies, 2 runs (16 atoms, 240 k-points, spin-polarised): 58 s (bands at 18 k-points) and 83 s (bands at 168 k-points) on 16 vCPUs (Intel Xeon).", "Our DFT code, r²SCAN+rVV10 single point with density of states (16 atoms, 50 k-points, 400-point k-mesh for the density of states, spin-polarised): 39 s on 16 vCPUs (Intel Xeon).", "Our DFT code, r²SCAN+rVV10+SOC single point with density of states (16 atoms, 50 k-points, 400-point k-mesh for the density of states): 81 s on 16 vCPUs (Intel Xeon).", "Together these used 6.2 vCPU-hours."]}}